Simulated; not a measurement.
{"property": "hyperfine couplings of a paramagnetic defect, as ESR and ENDOR would see them", "host": "anatase TiO₂", "formula": "TiO2", "defect": "Cr on a site of Ti", "symbol": "Cr_Ti", "charge": 2, "spin_S": "1", "method": "Every coupling is calculated by DFT, and not measured, in the plane-wave PAW program VASP 6.6.1 (a patched build), with the tensors as in Szász, Hornos, Marsman and Gali (Phys. Rev. B 88, 075202). Each is under its method's name: the screened hybrid HSE06; DD-PBE0, an unscreened hybrid with a share of 1/ε∞ = 0.166 of exact exchange (with ε∞ from r²SCAN in our DFT code); the meta-GGA r²SCAN; or the GGA PBEsol. With less exact exchange a trapped carrier tends to spread further. The cell has 162 sites, on r²SCAN's lattice from our DFT code, with the Γ point alone, a cutoff of 400 eV and the PAW files Cr_pv, O and Ti_sv. The starting structure and the spin came from an earlier search over sites, shapes and spins, in r²SCAN and HSE06 in our DFT code. HSE06 relaxed it at that spin, aiming at forces under 0.05 eV/Å. Each method was then made self-consistent at that one structure and spin, from HSE06's orbitals. The contact term includes VASP's perturbative term for the core's polarisation at Cr, O and Ti, which VASP finds with a GGA's potential in every method. No zero-field splitting is given, since this method can't give one for spins on heavier atoms or on separate anions. The calculation is scalar-relativistic, with no spin–orbit coupling, and so has no g shift and no orbital term. It has no vibrations either. Nuclear spins, moments and abundances are from EasySpin's table, after Stone (IAEA INDC(NDS)-0658 and 0650).", "lab_check": "For transition-metal guests' own nuclei, the method missed its check against 28 measured couplings: HSE06's median error in a coupling's size was 39%, with 8 within 30%. DD-PBE0's was 39%, r²SCAN's 51% and PBEsol's 48%. Even the 16 d³ and d⁵ ions of V to Fe, which have little orbital moment, were all too small in size in HSE06, by 30 to 57%. The 5 d⁷ and d⁸ ions of Co, Ni and Cu, whose orbital term is left out, were all too large, by 15 to 216%. For nuclei other than transition-metal guests' own, the method passed its check against 73 measured couplings of 45 centres: HSE06's median error in a coupling's size was 7%, with 65 within 30%. DD-PBE0's was 7%, r²SCAN's 10% and PBEsol's 19%. HSE06's median error in 16 measured quadrupole couplings' sizes was 8%, and 58 of 71 centres had the point group of their source's model. Signs weren't checked, and many of the measured values were read from abstracts or from others' tables. Another 8 measured centres have no finished calculation.", "known_error": "In tests in HSE06 on a few centres, the largest coupling of the atom with the most spin changed by up to 7% in a cell twice as large (5 centres, in SiC, AlN, Si₃N₄ and HfO₂), by up to 3% with a higher cutoff and finer grids (9 centres), and by under 1% when relaxed further (10). In the first two of those tests, weaker couplings changed by up to 11% and 6%. All of those were at the Γ point. For five more centres in smaller cells of InGaZnO₄, In₂O₃ and ZnO, three of them at a mean-value point, the higher cutoff and finer grids changed none by over 4%. In narrower gaps the spin reaches further, and the errors are larger: for Se⁺ in Si, in PBEsol, 512 sites on a mesh changed the nearest Si's coupling by about 20%, and a weaker one by over a factor of two. Each PAW file was tested on a few small radicals or free ions, against all-electron X2C in PySCF in the same functional, with the coupling's operator by our own code. Each isotope below has VASP's error in a for the worst test with s-like spin, and for the worst with pure p or d spin, whose a comes from polarisation alone, where there was such a test. Those errors are percentages of the all-electron HSE06 value, and a positive one lies on the side away from zero. With p or d spin, much of r²SCAN's and PBEsol's difference from HSE06 in a is this error in the core's treatment, so b and the atoms' spins compare the functionals more fairly. The field gradients weren't tested in that way. Quadrupole couplings of B, Zn, Ga, Ge and In may be somewhat off. Searching 47 defects again, with three times the random moves, found a state that was over 0.1 eV lower at 5 of their 154 stable charges (3%), all in oxides.", "definitions": "Couplings are for H = S·A·I, with the state's whole spin S, and include the sign of the isotope's magnetic moment. The isotropic part a is the contact term. The axial part b is half of the dipolar principal value of largest size, so an axial tensor has a + 2b along its axis and a − b across it. At g = 2, 28.0 MHz splits a line by 1 mT. Vzz is the electric field gradient's principal value of largest size, and η is |Vxx − Vyy|/|Vzz|. In the methods other than HSE06, b and Vzz are from the principal values whose axes lie nearest to HSE06's. An atom's spin is the net spin, in electrons, of all the space that is nearer to it than to any other atom, so a vacancy's is shared among its neighbours. The parts by angular momentum are those within its PAW sphere, which misses much of a diffuse orbital and can take in some of a neighbour's. Places are in Å from the defect's middle. They and the axes are in the Cartesian frame of the primitive cell below. A small v is a vacancy.", "notes": ["The search met a lower state, at this charge or another, in which the host had rearranged further or another defect had formed. That state wasn't taken as a start.", "Another state, with S = 0, was close in energy or lower, and its relaxation in VASP didn't finish, so it may be the ground state.", "In PBEsol a level is partly filled, or a filled one lies above an empty one, so there the state isn't a gapped ground state at this spin.", "For Cr in r²SCAN we replaced the core term by that atom's d spin times the ratio of the two in the other methods. ", "Spin lies in the d shell of Cr. Except in high-spin d⁵ and octahedral d³, the missing orbital term can change its couplings by up to a factor of three, or even their sign."], "structure_in_HSE06": {"in_words": "One Cr lies on a 6-fold site of Ti, with 6 O at 1.62 to 2.06 Å.", "atoms_as_element_x_y_z_spin": ["Cr 0.00 0.00 0.00 1.09", "O -0.01 -1.58 -0.36 -0.15", "O 0.00 0.14 1.77 -0.03", "O 1.82 0.28 0.25 0.07", "O -1.83 0.28 0.25 0.07", "O -0.01 1.97 -0.38 0.88", "O -0.01 0.18 -2.05 0.02"]}, "spin_on_all_atoms_by_element": {"HSE06": {"Cr": 1.09, "O": 0.92, "Ti": -0.01}, "DD-PBE0": {"Cr": 1.04, "O": 0.97, "Ti": -0.01}, "r²SCAN": {"Cr": 1.04, "O": 0.97, "Ti": -0.01}, "PBEsol": {"Cr": 0.95, "O": 1.05, "Ti": 0.01}}, "isotopes": {"⁵³Cr": {"I": "3/2", "γ/2π_MHz/T": -2.411, "Q_barn": -0.15, "natural_abundance_percent": 9.501, "tests_on_radicals": {"with pure d spin": {"all_electron_a_in_HSE06_MHz": 62.9, "VASP's_error_percent": {"HSE06": 1, "r²SCAN": 27, "PBEsol": 7}}}}, "¹⁷O": {"I": "5/2", "γ/2π_MHz/T": -5.774, "Q_barn": -0.0256, "natural_abundance_percent": 0.038, "tests_on_radicals": {"with s-like spin": {"all_electron_a_in_HSE06_MHz": -275, "VASP's_error_percent": {"HSE06": 3, "r²SCAN": 15, "PBEsol": 6}}, "with pure p spin": {"all_electron_a_in_HSE06_MHz": -58.8, "VASP's_error_percent": {"HSE06": 5, "r²SCAN": 69, "PBEsol": 19}}, "VASP's_error_in_b_in_HSE06_percent": 2}}, "⁴⁷Ti": {"I": "5/2", "γ/2π_MHz/T": -2.404, "Q_barn": 0.302, "natural_abundance_percent": 7.44, "tests_on_radicals": {"with pure d spin": {"all_electron_a_in_HSE06_MHz": 54.8, "VASP's_error_percent": {"HSE06": 21, "r²SCAN": -7}}, "with s-like spin": {"all_electron_a_in_HSE06_MHz": -40.1, "VASP's_error_percent": {"HSE06": -18, "r²SCAN": 28, "PBEsol": -20}}, "VASP's_error_in_b_in_HSE06_percent": 6}}}, "about_the_shells": "No symmetry was imposed on the runs. The approximate point group has those of the crystal's operations that keep the nearby atoms within 0.07 Å (0.2 Å in a flexible network, if its bonds match), and the main spins and their couplings within 15%, in HSE06 or on a mesh if one was run. Spins and tensors are averaged over it, since the supercell and its k-point often have less symmetry than the defect. Where they split like nuclei by more than that, the group found is too low. A shell is the nuclei of one element that lie about as far from the defect's middle and whose principal values match within about 5% of the largest, by symmetry or by chance. Its values are their mean, and its place, neighbours and axis are those of one of them. Only the defect's own atoms, those with the most spin and the most strongly coupled are given, and none that lies nearly as close to the defect's image in the next cell. The values are for one frozen structure, whose spin can be gathered on fewer atoms than ESR finds. A real centre that hops or tunnels between like distortions shows their average, and one on another of the host's sites may differ.", "approximate_point_group": "Cs", "shells": [{"nucleus": "⁵³Cr", "count": 1, "role": "the defect's own and the one with the most spin in HSE06", "place_Å": "0.00 0.00 0.00", "neighbours": "6 O at 1.62 to 2.06 Å", "spin_on_each_atom": {"HSE06": 1.092, "DD-PBE0": 1.04, "r²SCAN": 1.039, "PBEsol": 0.949}, "spin_in_its_sphere_in_HSE06": {"s": 0.004, "p": 0.007, "d": 1.086}, "isotropic_a_MHz": {"HSE06": 17.0, "DD-PBE0": 16.5, "r²SCAN": 13.6, "PBEsol": 15.4}, "core's_part_of_a_in_HSE06_MHz": 30.8, "axial_b_MHz": {"HSE06": 14.1, "DD-PBE0": 13.9, "r²SCAN": 13.0, "PBEsol": 13.1}, "principal_values_in_HSE06_MHz": [45.2, 3.14, 2.82], "axis_of_b_in_HSE06": "0.00 0.96 0.27", "quadrupole_coupling_eQVzz/h_MHz": {"HSE06": -18.5, "DD-PBE0": -16.3, "r²SCAN": -14.4, "PBEsol": -10.3}, "η_in_HSE06": 0.69}, {"nucleus": "¹⁷O", "count": 1, "place_Å": "-0.01 1.97 -0.38", "from_the_nearest_atom_with_the_most_spin_Å": 2.01, "neighbours": "1 Cr at 2.01 Å and 2 Ti at 2.13 to 2.24 Å", "spin_on_each_atom": {"HSE06": 0.879, "DD-PBE0": 0.839, "r²SCAN": 0.813, "PBEsol": 0.675}, "spin_in_its_sphere_in_HSE06": {"s": 0.013, "p": 0.702}, "isotropic_a_MHz": {"HSE06": -26.6, "DD-PBE0": -22.4, "r²SCAN": -50.1, "PBEsol": -13.5}, "core's_part_of_a_in_HSE06_MHz": 55.9, "axial_b_MHz": {"HSE06": -65.0, "DD-PBE0": -62.5, "r²SCAN": -61.1, "PBEsol": -49.7}, "principal_values_in_HSE06_MHz": [-157, 38.7, 38.1], "axis_of_b_in_HSE06": "1.00 0.00 0.00", "quadrupole_coupling_eQVzz/h_MHz": {"HSE06": -13.5, "DD-PBE0": -12.8, "r²SCAN": -12.3, "PBEsol": -9.2}, "η_in_HSE06": 0.39}, {"nucleus": "¹⁷O", "count": 1, "place_Å": "-0.01 -1.58 -0.36", "from_the_nearest_atom_with_the_most_spin_Å": 1.62, "neighbours": "1 Cr at 1.62 Å and 2 Ti at 2.18 to 2.30 Å", "spin_on_each_atom": {"HSE06": -0.154, "DD-PBE0": -0.128, "r²SCAN": -0.13, "PBEsol": -0.083}, "spin_in_its_sphere_in_HSE06": {"s": -0.003, "p": -0.138}, "isotropic_a_MHz": {"HSE06": 7.54, "DD-PBE0": 5.33, "r²SCAN": 8.43, "PBEsol": 3.12}, "core's_part_of_a_in_HSE06_MHz": -11.6, "axial_b_MHz": {"HSE06": 4.84, "DD-PBE0": 3.9, "r²SCAN": 3.52, "PBEsol": 2.23}, "principal_values_in_HSE06_MHz": [17.2, 5.37, 0.02], "axis_of_b_in_HSE06": "1.00 0.00 0.00", "quadrupole_coupling_eQVzz/h_MHz": {"HSE06": 1.42, "DD-PBE0": 1.35, "r²SCAN": 1.25, "PBEsol": 1.35}, "η_in_HSE06": 0.66}, {"nucleus": "¹⁷O", "count": 2, "place_Å": "-1.83 0.28 0.25", "from_the_nearest_atom_with_the_most_spin_Å": 1.87, "neighbours": "1 Cr at 1.87 Å and 2 Ti at 2.00 to 2.01 Å", "spin_on_each_atom": {"HSE06": 0.072, "DD-PBE0": 0.085, "r²SCAN": 0.091, "PBEsol": 0.118}, "spin_in_its_sphere_in_HSE06": {"s": 0.002, "p": 0.057}, "isotropic_a_MHz": {"HSE06": -5.18, "DD-PBE0": -4.84, "r²SCAN": -8.13, "PBEsol": -3.28}, "core's_part_of_a_in_HSE06_MHz": 4.84, "axial_b_MHz": {"HSE06": -5.21, "DD-PBE0": -5.65, "r²SCAN": -5.72, "PBEsol": -6.88}, "principal_values_in_HSE06_MHz": [-15.6, 2.91, -2.84], "axis_of_b_in_HSE06": "0.21 0.81 -0.55", "quadrupole_coupling_eQVzz/h_MHz": {"HSE06": -3.74, "DD-PBE0": -3.51, "r²SCAN": -3.27, "PBEsol": -2.89}, "η_in_HSE06": 0.11}, {"nucleus": "¹⁷O", "count": 1, "place_Å": "0.00 0.14 1.77", "from_the_nearest_atom_with_the_most_spin_Å": 1.78, "neighbours": "1 Cr at 1.78 Å and 2 Ti at 2.02 Å", "spin_on_each_atom": {"HSE06": -0.033, "DD-PBE0": -0.024, "r²SCAN": -0.023, "PBEsol": -0.01}, "spin_in_its_sphere_in_HSE06": {"s": -0.001, "p": -0.035}, "isotropic_a_MHz": {"HSE06": 2.58, "DD-PBE0": 1.92, "r²SCAN": 2.08, "PBEsol": 1.55}, "core's_part_of_a_in_HSE06_MHz": -2.77, "axial_b_MHz": {"HSE06": -4.08, "DD-PBE0": -3.74, "r²SCAN": -3.61, "PBEsol": -3.2}, "principal_values_in_HSE06_MHz": [10.1, -5.57, 3.23], "quadrupole_coupling_eQVzz/h_MHz": {"HSE06": -2.28, "DD-PBE0": -2.07, "r²SCAN": -1.94, "PBEsol": -1.54}, "η_in_HSE06": 0.07}, {"nucleus": "¹⁷O", "count": 2, "place_Å": "1.87 3.92 0.26", "from_the_nearest_atom_with_the_most_spin_Å": 4.35, "neighbours": "3 Ti at 1.92 to 1.99 Å", "spin_on_each_atom": {"HSE06": 0.027, "DD-PBE0": 0.032, "r²SCAN": 0.035, "PBEsol": 0.047}, "spin_in_its_sphere_in_HSE06": {"s": 0.001, "p": 0.025}, "isotropic_a_MHz": {"HSE06": -3.26, "DD-PBE0": -3.07, "r²SCAN": -4.13, "PBEsol": -2.55}, "core's_part_of_a_in_HSE06_MHz": 1.99, "axial_b_MHz": {"HSE06": -2.5, "DD-PBE0": -2.84, "r²SCAN": -3.11, "PBEsol": -3.75}, "principal_values_in_HSE06_MHz": [-8.27, -0.79, -0.72], "axis_of_b_in_HSE06": "0.40 0.89 0.22", "quadrupole_coupling_eQVzz/h_MHz": {"HSE06": -1.17, "DD-PBE0": -1.08, "r²SCAN": -0.95, "PBEsol": -0.91}, "η_in_HSE06": 0.75}, {"nucleus": "¹⁷O", "count": 1, "place_Å": "-0.01 0.18 -2.05", "from_the_nearest_atom_with_the_most_spin_Å": 2.06, "neighbours": "2 Ti at 1.92 to 1.94 Å and 1 Cr at 2.06 Å", "spin_on_each_atom": {"HSE06": 0.022, "DD-PBE0": 0.027, "r²SCAN": 0.031, "PBEsol": 0.035}, "spin_in_its_sphere_in_HSE06": {"p": 0.016}, "isotropic_a_MHz": {"HSE06": 0.1, "DD-PBE0": 0.12, "r²SCAN": -1.28, "PBEsol": 0.61}, "core's_part_of_a_in_HSE06_MHz": 1.42, "axial_b_MHz": {"HSE06": -3.19, "DD-PBE0": -3.27, "r²SCAN": -3.16, "PBEsol": -3.32}, "principal_values_in_HSE06_MHz": [-6.28, 4.58, 1.99], "axis_of_b_in_HSE06": "1.00 0.00 0.00", "quadrupole_coupling_eQVzz/h_MHz": {"HSE06": 2.67, "DD-PBE0": 2.4, "r²SCAN": 2.18, "PBEsol": 1.73}, "η_in_HSE06": 0.29}, {"nucleus": "⁴⁷Ti", "count": 2, "place_Å": "-1.96 0.22 2.25", "from_the_nearest_atom_with_the_most_spin_Å": 3.0, "neighbours": "6 O at 1.86 to 2.02 Å", "spin_on_each_atom": {"HSE06": 0.006, "DD-PBE0": 0.007, "r²SCAN": 0.009, "PBEsol": 0.011}, "spin_in_its_sphere_in_HSE06": {"s": 0.002, "p": 0.002, "d": 0.004}, "isotropic_a_MHz": {"HSE06": -3.4, "DD-PBE0": -3.53, "r²SCAN": -4.03, "PBEsol": -3.81}, "core's_part_of_a_in_HSE06_MHz": 0.1, "axial_b_MHz": {"HSE06": -0.34, "DD-PBE0": -0.36, "r²SCAN": -0.34, "PBEsol": -0.4}, "principal_values_in_HSE06_MHz": [-4.09, -3.17, -2.94], "axis_of_b_in_HSE06": "-0.63 0.00 0.77", "quadrupole_coupling_eQVzz/h_MHz": {"HSE06": 12.1, "DD-PBE0": 12.1, "r²SCAN": 12.2, "PBEsol": 12.3}, "η_in_HSE06": 0.12}], "agreement_between_methods": {"about": "Each is against HSE06. The overlap is 1 − Σ|s − s′|/Σ(|s| + |s′|) over all atoms, and is 1 where their spins are the same. The counts and the mean are over the shells above that have a principal value of 5 MHz or more in HSE06, and the mean is of the changes' sizes, in the principal value whose axis lies nearest to that of HSE06's largest.", "DD-PBE0": {"overlap_of_the_atoms'_spins": 0.96, "shells_with_the_same_sign_of_a": "7 of 7", "same_strongest_shell": true, "mean_change_in_the_largest_principal_value_percent": 8}, "r²SCAN": {"overlap_of_the_atoms'_spins": 0.95, "shells_with_the_same_sign_of_a": "6 of 7", "same_strongest_shell": true, "mean_change_in_the_largest_principal_value_percent": 16}, "PBEsol": {"overlap_of_the_atoms'_spins": 0.85, "shells_with_the_same_sign_of_a": "7 of 7", "same_strongest_shell": true, "mean_change_in_the_largest_principal_value_percent": 23}}, "host_crystal": {"space_group": "I4_1/amd", "primitive_cell_Å": ["-3.7775 0.0000 0.0000", "0.0000 -3.7775 0.0000", "1.8888 1.8888 4.7904"], "supercell_matrix": [[2, -1, 2], [1, -2, -2], [4, 1, 1]], "nearest_image_Å": 12.8}, "run_times": ["a rough start in PBEsol or PBEsol+U, an HSE06 relaxation, and the couplings in HSE06 and then in the three other methods, in VASP (162 atoms): 28,756 s on 16 vCPUs (AMD EPYC).", "an HSE06 relaxation and hyperfine couplings in VASP, with no result as it passed its time limit: 60,004 s on 16 vCPUs (AMD EPYC)."]}